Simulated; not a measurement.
{"subject": "Diffusion of one Si adatom on Si(111), with one F on each top Si atom", "series": ["Adatoms on Si(111), with one F on each top Si atom, in which the adatom changes"], "substrate": "The cell has F₉H₉Si₅₄ and one adatom, in 11.53 × 11.53 Å at 120°, and is 25.6 Å high. The slab was cut from the bulk crystal, with 3 bilayers and an H-capped back. The lowest bilayer and its H are held. Its lattice constants are r²SCAN+rVV10's. The full, ordered layer is an idealised ending. The clean slab was relaxed in each semilocal method, also from one random shake, which found nothing lower by over 0.02 eV.", "method": {"r²SCAN+rVV10": "Plane-wave PAW in the DFT code, with a cutoff of 570 eV (the middle of a smooth one), 2 × 2 k-points centred on Γ, Gaussian smearing of 0.01 eV extrapolated to zero, and a dipole correction. Spin is collinear, with a free moment. Each site and saddle is converged to 0.03 eV/Å on DFT's own forces, and each saddle's DFT curvature along its path is negative or nearly zero, unless a doubt says otherwise. Forces had an SCF tolerance of 1e-6 eV an atom, which is looser than the default. Each energy had the default, and the program's search for lower electronic states.", "rev-vdW-DF2": "Converged in the same way in the same cell, with a cutoff of 510 eV. r²SCAN+rVV10's points didn't give its barriers, so it had a search of its own, from those paths.", "PBEsol": "Converged in the same way in the same cell, with a cutoff of 510 eV. r²SCAN+rVV10's points didn't give its barriers, so it had a search of its own, from those paths.", "HSE06+D3(BJ)": "Single points on r²SCAN+rVV10's structures, at 510 eV, with the search for lower electronic states. D3 has its published weights, under which its coefficients can jump along a path, so the barriers are HSE06's without it. Only each route's highest saddle was repeated.", "search": "The learned potential PET-MAD-S v1.6.0, corrected to this case's 96 r²SCAN+rVV10 points, proposed the structures. From 8 unlike places it found 5 sites and traced 17 paths between sites. Exchange with the surface's atoms isn't covered. Every energy here is DFT's, but which sites a saddle joins, and the stability of each point in other directions, rest on that corrected potential. Two uncorrected potentials also relaxed starts on and between the surface's caps. DFT tried 3 proposals of theirs, which gave a site under the lowest until then. One more round let routes stop at minima beneath the surface that lie above the lowest site, and gave no clearly lower route on the corrected potential.", "left_out": "The energies have no zero-point or thermal part, and no spin–orbit coupling. The cell is neutral, and the surface has no defects but those named."}, "known_errors": ["Against 87 measured barriers on flat faces, mostly of metals, r²SCAN+rVV10's median error is 26% (0.08 eV), more often too high than too low, which misses our mark of 20%. Between cases that share an adatom or a substrate and differ by over 0.1 eV, it has the right order in 169 of 186 pairs, with a mean error of 47% of the mean difference. The measurements have errors too, and those of different laboratories sometimes differ severalfold. Only 9 of them aren't on metals (Ge(001), Si(001), TiO2(110), graphene), and there the median error is 31% (0.09 eV), or 26% in PBEsol.", "Against 26 measured adsorption energies of metal atoms, nearly all on metals, r²SCAN+rVV10's median error is 26% (0.53 eV; always guessing the measured median gives 15%), and it binds too strongly in 21. That misses our mark of 10%.", "A harder search from other starts, begun on another potential, was made for 19 random cases of this sort (4 slower ones, on the less symmetric faces above all, had not ended, and may do worse). It changed 1 of 18 barriers by over 0.03 eV (+0.12 eV), and 3 more had a value in only one of the searches. Rearranged structures are only met by chance, and it met one over 0.1 eV below the usual search's lowest in 4 of those cases. In one its lowest site was 0.1 eV (3%) lower.", "Thicker or wider slabs of this sort weren't tried with an adatom."], "meanings": "An adsorption energy is from the clean slab and the free atom, and is negative where the atom binds. A barrier for hopping is the highest saddle on the lowest route that was found from the adatom's lowest site to a copy of it, less that site's energy. A structure counts as rearranged, and not as a site, if an atom of the slab has left its place, or if the adatom lies over 2 Å below where it would touch the slab from above (by covalent radii). The capping F isn't counted in that height, so a site may lie between the caps or under them. At a site no such F has come off the slab.", "doubts": ["Some of these results are doubtful; see the notes after them."], "energies_eV": {"adsorption energy": {"r²SCAN+rVV10": -1.336, "rev-vdW-DF2": -1.461, "PBEsol": -1.9, "HSE06+D3(BJ)": -1.289}, "adsorption energy in the rearranged structure": {"r²SCAN+rVV10": -2.907}}, "not_found": ["rev-vdW-DF2 has no barrier for hopping in the easiest direction, as the paths that were tried lead down into a rearranged structure.", "PBEsol has no barrier for hopping in the easiest direction, as the paths that were tried lead down into a rearranged structure.", "The barrier for hopping in the easiest direction isn't given in r²SCAN+rVV10 and HSE06, as r²SCAN+rVV10's lowest route runs below the site from which it starts, by 0.42 eV on the corrected potential, so the atom may be trapped on the way. That route's top lies 0.62 and 0.49 eV above the site."], "agreement_between_methods": ["The adsorption energy spans 0.611 eV among these 4 methods, or 41% of their mean size.", "They agree on the sign of each energy that more than one of them gives."], "sites_and_saddles_in_r²SCAN+rVV10": {"lowest site": {"nearest_neighbours_A": "1 Si at 2.35, 2 Si at 2.37, 1 Si at 2.38", "height_over_the_clean_slab's_outermost_atom_A": -1.02, "most_displaced_atom_of_the_slab": "Si, by 1.39 Å, with its neighbours 1 Si at 2.24, 1 Si at 2.35, 1 Si at 2.53 Å", "adatom's_Hirshfeld_moment_muB": 0.0, "highest_filled_and_lowest_empty_level_at_the_sampled_k_points_from_the_vacuum_eV": {"r²SCAN+rVV10": [-6.57, -5.85], "HSE06+D3(BJ)": [-6.89, -5.79]}, "atoms_around_the_adatom_A": "Si 0.00 0.00 0.00; Si 0.94 -0.54 -2.09; Si -0.04 2.35 -0.29; Si -2.06 -1.14 -0.29; Si 2.06 -1.19 0.09; F -2.66 -1.47 1.17; F -0.05 3.04 1.17; F 2.68 -1.55 1.51; Si 3.71 0.01 -1.25; Si 1.85 -3.22 -1.24; Si -0.17 0.10 -3.92; Si 1.85 3.33 -1.33; Si -1.96 -3.27 -1.33; Si -1.97 3.32 -1.31; Si -3.86 0.04 -1.31"}, "saddle of the hop, whose barrier isn't given": {"energy_over_the_lowest_site_eV": 0.623, "nearest_neighbours_A": "2 F at 2.05, 1 Si at 2.53", "height_over_the_clean_slab's_outermost_atom_A": 0.67, "most_displaced_atom_of_the_slab": "F, by 0.82 Å", "adatom's_Hirshfeld_moment_muB": 0.0, "highest_filled_and_lowest_empty_level_at_the_sampled_k_points_from_the_vacuum_eV": {"r²SCAN+rVV10": [-5.59, -4.91], "HSE06+D3(BJ)": [-5.88, -4.83]}, "adatom's_rough_share_of_the_motion_along_the_path": 0.01, "atoms_around_the_adatom_A": "Si 0.00 0.00 0.00; F 0.35 -1.87 -0.75; F 1.80 0.64 -0.75; Si -1.49 0.87 -1.85; F -2.32 1.38 -0.49; Si 0.28 -2.31 -2.43; Si 2.15 0.92 -2.43; Si -1.65 -1.18 -3.06; Si 0.20 2.02 -3.06; Si 2.25 -1.29 -3.16"}, "other site 1": {"energy_over_the_lowest_site_eV": 0.096, "nearest_neighbours_A": "1 Si at 2.33, 1 Si at 2.39, 2 Si at 2.41", "height_over_the_clean_slab's_outermost_atom_A": -0.7, "most_displaced_atom_of_the_slab": "Si, by 0.96 Å, with its neighbours 1 Si at 2.25, 1 Si at 2.33, 1 Si at 2.65, 1 Si at 2.66 Å", "adatom's_Hirshfeld_moment_muB": 0.12, "cell's_moment_muB": 2.0, "highest_filled_and_lowest_empty_level_at_the_sampled_k_points_from_the_vacuum_eV": {"r²SCAN+rVV10": [-6.47, -5.98]}, "atoms_around_the_adatom_A": "Si 0.00 0.00 0.00; Si 0.77 0.45 -2.15; Si -2.02 -1.16 -0.56; Si 2.06 -1.15 -0.47; Si 0.03 2.36 -0.47; F -2.67 -1.54 0.86; F 2.76 -1.55 0.92; F 0.04 3.16 0.92; Si -3.77 0.03 -1.63; Si -1.86 -3.28 -1.63; Si 1.94 -3.25 -1.60; Si -1.85 3.31 -1.60; Si 1.93 3.28 -1.62; Si 3.80 0.03 -1.62"}, "other site 2": {"energy_over_the_lowest_site_eV": 0.486, "nearest_neighbours_A": "1 F at 2.06, 1 F at 2.58, 1 Si at 2.81, 1 Si at 2.86, 1 Si at 3.12", "height_over_the_clean_slab's_outermost_atom_A": 0.54, "most_displaced_atom_of_the_slab": "F, by 0.34 Å", "adatom's_Hirshfeld_moment_muB": 1.1, "cell's_moment_muB": 2.0, "highest_filled_and_lowest_empty_level_at_the_sampled_k_points_from_the_vacuum_eV": {"r²SCAN+rVV10": [-5.45, -5.09]}, "atoms_around_the_adatom_A": "Si 0.00 0.00 0.00; F 0.86 1.78 -0.56; F -1.42 -2.09 -0.53; Si 0.65 -0.67 -2.64; Si 0.71 1.62 -2.25; Si -1.30 -1.85 -2.15; F 2.81 -1.92 -0.50; F -3.21 1.57 -0.52; Si 2.63 -1.81 -2.10; Si -3.15 1.53 -2.13; Si -1.26 2.67 -2.91"}, "other site 3": {"energy_over_the_lowest_site_eV": 0.591, "nearest_neighbours_A": "1 F at 1.89, 1 Si at 2.46", "height_over_the_clean_slab's_outermost_atom_A": 0.69, "most_displaced_atom_of_the_slab": "F, by 1.20 Å, with its neighbours 1 Si at 1.69 Å", "adatom's_Hirshfeld_moment_muB": 0.06, "highest_filled_and_lowest_empty_level_at_the_sampled_k_points_from_the_vacuum_eV": {"r²SCAN+rVV10": [-5.79, -5.07]}, "atoms_around_the_adatom_A": "Si 0.00 0.00 0.00; F -0.84 -1.50 -0.78; Si 0.73 1.38 -1.90; F 0.93 2.49 -0.65; F 2.50 -1.92 -0.75; F -2.96 1.20 -0.70; Si -1.02 -1.92 -2.54; Si 0.86 -0.74 -3.18; Si -1.10 2.36 -3.03; Si -3.04 1.29 -2.32; Si 2.66 -2.00 -2.37"}, "rearranged structure": {"energy_over_the_lowest_site_eV": -1.571, "nearest_neighbours_A": "1 F at 1.60, 1 Si at 2.49", "height_over_the_clean_slab's_outermost_atom_A": 0.98, "most_displaced_atom_of_the_slab": "F, by 1.86 Å, with its neighbours 1 Si at 1.60 Å", "adatom's_Bader_charge_e": 1.2, "adatom's_Hirshfeld_moment_muB": 0.0, "highest_filled_and_lowest_empty_level_at_the_sampled_k_points_from_the_vacuum_eV": {"r²SCAN+rVV10": [-6.2, -5.02]}, "atoms_around_the_adatom_A": "Si 0.00 0.00 0.00; F -1.35 0.78 0.36; Si -0.24 0.12 -2.48; F 3.53 0.13 -0.99; F 1.63 -3.16 -0.99; F 1.62 3.35 -0.99; F -2.11 -3.12 -0.98; Si 1.65 1.21 -3.36; Si -0.24 -2.06 -3.36; Si -2.14 1.22 -3.32; F -2.15 3.47 -0.98"}}, "in_the_other_searches": {"rev-vdW-DF2": {"lowest site": {"nearest_neighbours_A": "1 Si at 2.37, 2 Si at 2.38, 1 Si at 2.39", "size_of_the_adatom's_moment_muB": 0.0}}, "PBEsol": {"lowest site": {"nearest_neighbours_A": "1 Si at 2.29, 1 Si at 2.38, 1 Si at 2.51", "size_of_the_adatom's_moment_muB": 0.0}}}, "clean_surface": {"band_edges_on_a_Γ_centred_3x3_mesh_from_the_vacuum_eV": {"r²SCAN+rVV10": [-6.69, -5.53], "HSE06+D3(BJ)": [-7.07, -5.48]}, "the_same_at_the_k_points_of_the_adatom's_runs,_which_can_miss_the_edges": {"r²SCAN+rVV10": [-6.69, -5.53], "HSE06+D3(BJ)": [-7.07, -5.47]}}, "free_atom": {"moment_muB": {"r²SCAN+rVV10": 2.0, "rev-vdW-DF2": 2.0, "PBEsol": 2.0, "HSE06+D3(BJ)": 2.0}}, "notes_on_the_results": {"doubts": ["The search met a structure in which the atom has gone beneath the surface, or displaced or reacted with its atoms, and which is 1.57 eV lower in r²SCAN+rVV10, 1.61 eV lower in rev-vdW-DF2 and 1.23 eV lower in PBEsol. So any barriers are those of a metastable adatom, and the barrier to that structure, which wasn't calculated, may be lower.", "In r²SCAN+rVV10 a path between sites that is lower than the hop leads down into a rearranged structure, on the corrected potential. It wasn't counted as a hop, so the atom may well sink or react before it hops, and no rates are given."]}, "run_times": ["r²SCAN+rVV10 relaxation of a clean slab (72 atoms): 74 s on 16 vCPUs (AMD EPYC).", "search for sites and paths on the learned potential PET-MAD-S v1.6.0 (73 atoms): 195 s on 8 vCPUs (AMD EPYC).", "r²SCAN+rVV10 single points that steer the search in the DFT code, 12 runs (73 atoms): 62 to 367 s each on 16 vCPUs (AMD EPYC, AMD EPYC 9755, Intel Xeon, Intel Xeon 6975P-C, Intel Xeon Platinum 8375C).", "search for sites and paths on the learned potential PET-MAD-S v1.6.0, corrected to the DFT points so far, 11 runs (73 atoms): 165 to 8,883 s each on 8 vCPUs (AMD EPYC, Intel Xeon).", "r²SCAN+rVV10 points that settle a minimum, and its search for lower states, in the DFT code, 8 runs (73 atoms): 191 to 962 s each on 16 vCPUs (AMD EPYC, Intel Xeon).", "search for sites between the caps, on the learned potential PET-MAD-S v1.6.0 (73 atoms): 60 s on 16 vCPUs (Intel Xeon).", "search for sites between the caps, on the learned potential PET-OMat-S v1.0.0 (73 atoms): 67 s on 16 vCPUs (AMD EPYC).", "r²SCAN+rVV10 points that settle a saddle, and its search for lower states, in the DFT code, 7 runs (73 atoms): 279 to 2,909 s each on 16 vCPUs (AMD EPYC, Intel Xeon).", "search for sites and paths on the learned potential PET-MAD-S v1.6.0, corrected to the DFT points so far, 9 runs (73 atoms): 651 to 4,938 s each on 16 vCPUs (AMD EPYC, Intel Xeon).", "r²SCAN+rVV10 single point of a clean slab, with the search for lower states, in the DFT code (72 atoms): 52 s on 16 vCPUs (AMD EPYC).", "r²SCAN+rVV10 states of a free atom in the DFT code (1 atoms): 167 s on 8 vCPUs (AMD EPYC).", "r²SCAN+rVV10 single point of a clean slab, for its band edges, in the DFT code (72 atoms): 9 s on one H200.", "rev-vdW-DF2 relaxation of a clean slab, 2 runs (72 atoms): 16 to 64 s each on 16 vCPUs (AMD EPYC).", "rev-vdW-DF2 single point of a clean slab, with the search for lower states, in the DFT code (72 atoms): 41 s on 16 vCPUs (AMD EPYC).", "rev-vdW-DF2 states of a free atom in the DFT code (1 atoms): 146 s on 8 vCPUs (AMD EPYC).", "rev-vdW-DF2 points that settle a minimum, and its search for lower states, in the DFT code, 4 runs (73 atoms): 147 to 515 s each on 16 vCPUs (AMD EPYC 9755, Intel Xeon, Intel Xeon 6975P-C).", "rev-vdW-DF2 points that settle a saddle, and its search for lower states, in the DFT code, 4 runs (73 atoms): 215 to 1,930 s each on 16 vCPUs (Intel Xeon, Intel Xeon 6975P-C).", "rev-vdW-DF2 single points that steer the search in the DFT code, 3 runs (73 atoms): 112 to 552 s each on 16 vCPUs (AMD EPYC 9755).", "PBEsol relaxation of a clean slab, 2 runs (72 atoms): 12 to 57 s each on 16 vCPUs (AMD EPYC).", "PBEsol single point of a clean slab, with the search for lower states, in the DFT code (72 atoms): 44 s on 16 vCPUs (AMD EPYC).", "PBEsol states of a free atom in the DFT code (1 atoms): 57 s on 8 vCPUs (AMD EPYC).", "PBEsol points that settle a minimum, and its search for lower states, in the DFT code, 6 runs (73 atoms): 167 to 384 s each on 16 vCPUs (AMD EPYC, AMD EPYC 9755, Intel Xeon, Intel Xeon 6975P-C, Intel Xeon Platinum 8259CL).", "PBEsol points that settle a saddle, and its search for lower states, in the DFT code, 10 runs (73 atoms): 136 to 481 s each on 16 vCPUs (AMD EPYC, AMD EPYC 9755, Intel Xeon, Intel Xeon 6975P-C).", "PBEsol single points that steer the search in the DFT code, 7 runs (73 atoms): 48 to 139 s each on 16 vCPUs (AMD EPYC 9755, Intel Xeon 6975P-C).", "HSE06+D3(BJ) single point of a clean slab, with the search for lower states, in the DFT code (72 atoms): 25 s on one H200.", "HSE06+D3(BJ) states of a free atom in the DFT code (1 atoms): 137 s on 8 vCPUs (AMD EPYC).", "HSE06+D3(BJ) single point of a clean slab, for its band edges, in the DFT code (72 atoms): 13 s on one H200.", "HSE06+D3(BJ) single points, with the search for lower states, in the DFT code (73 atoms): 33 s on one H100.", "RPA single points on PBEsol's orbitals in the DFT code (73 atoms): 4,258 s on one H100."]}